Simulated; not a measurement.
{"formula": "RhSi2O(PO4)3", "space_group": "P321", "property": "relaxed structure and formation energy", "method": {"name": "r²SCAN", "program": "dft", "known_error": "On oxides and halides in our tests, it missed measured formation enthalpies by 0.07 eV per atom and volumes by 1% on average. Its competing phases and elements may have used any of our builds. Put on one zero, their energies agreed within 0.13 meV per atom in nine of ten, but about one magnetic run in fifty ended in another state."}, "notes": ["A learned potential took the relaxation's first steps, and DFT finished it. No distortion of lower symmetry was looked for, except any that an order of spins or orbitals brings, so the crystal may be unstable against one.", "The hull is built from a list of measured and predicted phases of these elements, in the same method. Most of those were relaxed by a learned potential and then loosely by DFT, which in a few left the potential's cell as it was.", "In our tests the cohesive energies of 22 transition metals missed by 0.4 eV per atom on average, and a compound carries its elements' errors in proportion.", "A label such as Si1 counts that element's sites, in the structure's order.", "Our list of phases has no other structure of this formula, so none was compared.", "The relaxed crystal is itself among the listed phases, one from the Materials Project.", "In our tests on compounds of Rh, Ir, Pd, Pt or Au with oxygen or a halogen, the gap in r²SCAN was typically 30 to 50% narrower than HSE06's, which may itself be too wide."], "structure": {"cell": {"a": 8.124, "c": 8.752}, "sites": [["Rh", "2c", 0, 0, 0.2455], ["Si", "2d", "1/3", "2/3", 0.1343], ["Si", "2d", "1/3", "2/3", 0.4991], ["P", "3e", 0.2871, 0, 0], ["P", "3f", 0.7193, 0, 0.5], ["O", "2d", "1/3", "2/3", 0.3171], ["O", "6g", 0.0986, 0.8601, 0.3734], ["O", "6g", 0.1029, 0.2438, 0.8775], ["O", "6g", 0.1462, 0.4818, 0.0726], ["O", "6g", 0.153, 0.6755, 0.5693]], "relaxed_in": "r²SCAN", "before_relaxation": {"source": "a calculated one from the Materials Project", "space_group": "P321", "cell": {"a": 8.221, "c": 8.842}, "sites": [["Rh", "2c", 0, 0, 0.2481], ["Si", "2d", "1/3", "2/3", 0.1323], ["Si", "2d", "1/3", "2/3", 0.4972], ["P", "3e", 0.2857, 0, 0], ["P", "3f", 0.7166, 0, 0.5], ["O", "2d", "1/3", "2/3", 0.3151], ["O", "6g", 0.0983, 0.8576, 0.3741], ["O", "6g", 0.1001, 0.2423, 0.8756], ["O", "6g", 0.1491, 0.4801, 0.0698], ["O", "6g", 0.1519, 0.6716, 0.5686]]}}, "values": {"formation_energy_eV_per_atom": -2.34, "energy_above_hull_meV_per_atom": 6, "cohesive_energy_eV_per_atom": 5.6, "band_gap_eV": 2.7, "gap_is_direct": true, "least_direct_gap_eV": 2.7, "density_g_per_cm3": 3.05, "volume_Å3_per_atom": 13.16, "magnetic_order": "none", "dimensions_of_bonding": 3, "is_polar": false, "nearest_neighbours_Å": {"P–O": 1.5, "Si–O": 1.59, "Rh–O": 2.02}, "neighbours": {"Rh": "6 O (3 at 2.02 and 3 at 2.03 Å) [RhO₆ octahedron, angles 86 to 94°]", "Si1 and Si2": "4 O at 1.59 to 1.62 Å [SiO₄ tetrahedron]", "P1 and P2": "4 O at 1.50 to 1.57 Å", "O1": "2 Si at 1.59 and 1.60 Å (180° apart)", "O2 and O3": "1 P at 1.50 to 1.51 Å and 1 Rh at 2.02 to 2.03 Å (P–O–Rh 127 to 129°)", "O4 and O5": "1 P at 1.56 to 1.57 Å and 1 Si at 1.60 to 1.62 Å (P–O–Si 134 to 166°)"}, "shortest_distances_of_other_pairs_Å": {"Si–Si": 3.19}, "lowest_mixture_of_other_formulas": [{"formula": "Si5O(PO4)6", "space_group": "R-3", "share_of_atoms": 0.632, "formation_energy_eV_per_atom": -2.603, "structure_is_from": "the Materials Project"}, {"formula": "RhPO4", "space_group": "Imma", "share_of_atoms": 0.316, "formation_energy_eV_per_atom": -1.72, "structure_is_from": "the Materials Project"}, {"formula": "SiO2", "space_group": "P3_221", "share_of_atoms": 0.053, "formation_energy_eV_per_atom": -3.021, "structure_is_from": "the Materials Project"}], "energy_above_that_mixture_meV_per_atom": 6}, "notes_on_the_results": {"notes": ["Through its 6 O, Rh shares corners with 6 P. Through its 4 O, each Si shares corners with 1 Si (Si–O–Si 180°) and 3 P. Through its 4 O, each P shares corners with 2 Rh and 2 Si.", "The formation energy is relative to fcc Rh, diamond Si, black P (measured enthalpies usually start from red P or else from white P, which lies higher) and O₂ molecules.", "No moments survive from a start with parallel spins.", "The band gap is direct, at M. The valence bands are as high at K, to within 0.01 eV."]}, "run_times": {"relaxation_and_ground_state": ["The learned potential PET-MAD, first guess at the structure, which DFT may not use (38 atoms): 15 s on 4 vCPUs (AMD EPYC).", "r²SCAN single point (38 atoms, 18 k-points, spin-polarised): 31 s on 4 vCPUs (AMD EPYC).", "r²SCAN single point (38 atoms, 5×5×5 k-mesh): 20 s on 16 vCPUs (AMD EPYC).", "r²SCAN relaxation (38 atoms, 18 k-points, 6 steps): 16 s on 16 vCPUs (AMD EPYC).", "r²SCAN single point with band energies, 2 runs (38 atoms, 18 k-points): 23 s (bands at 24 k-points) and 30 s (bands at 50 k-points) on 16 vCPUs (AMD EPYC).", "Together these used 27 vCPU-minutes."]}}